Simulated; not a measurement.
{"formula": "Hg7CdH12", "space_group": "P-1", "property": "plasma frequency and Fermi velocity", "method": {"name": "r²SCAN", "program": "The DFT code and BoltzTraP2 26.3.1", "known_error": "In our tests on 28 metals, its plasma frequencies missed the measured ones by 13% in the median and were mostly too high, most of all in the magnets Fe and FeSn, at 1.7 and 2.6 times the measured."}, "caution": "Some of these results are doubtful; see the notes after them.", "values": {"plasma_frequency_eV": null, "rms_fermi_velocity_1e5_m_per_s": null, "resistivity_times_mean_free_path_1e-16_ohm_m2": null}, "structure": {"cell": {"a": 6.438, "b": 7.749, "c": 8.183, "alpha": 62.75, "beta": 91.19, "gamma": 79.06}, "sites": [["Hg", "1a", 0, 0, 0], ["Hg", "2i", 0.2221, 0.308, 0.1033], ["Hg", "2i", 0.3861, 0.5959, 0.2178], ["Hg", "2i", 0.4705, 0.1707, 0.5674], ["Cd", "1d", 0.5, 0, 0], ["H", "2i", 0.0307, 0.1535, 0.5352], ["H", "2i", 0.0613, 0.4583, 0.6942], ["H", "2i", 0.0588, 0.8647, 0.4069], ["H", "2i", 0.1458, 0.4553, 0.6338], ["H", "2i", 0.1923, 0.7585, 0.7892], ["H", "2i", 0.2838, 0.7821, 0.7341]], "relaxed_in": "r²SCAN", "starting_structure": "a calculated one from the Alexandria database"}, "ground_state": {"method": "r²SCAN", "program": "dft", "energy_above_hull_meV_per_atom": 70, "magnetic_order": "none"}, "notes_on_the_results": {"notes": ["BoltzTraP2 interpolated the bands from 14824 irreducible k-points. The sums over the Fermi surface are at 300 K, without spin–orbit coupling. The plasma frequency is Drude's, unscreened. All electrons are taken to have one mean free path λ, which isn't calculated. Correlations that make electrons heavier are left out. The figures below failed a check, so they are only a guide, and aren't given as values.", "The plasma frequency is 1.02 eV at 8° from [11−1], 0.70 at 6° from [011] and 0.61 at 22° from [1−11], with a root mean square of 0.79. The root-mean-square velocity is 5.04 × 10⁵ m/s. On their own k-mesh, these sums have 0.017 states per eV and atom at the Fermi level.", "The resistivity times λ is 267 × 10⁻¹⁶ Ω m² at 7° from [11−1], 537 at 12° from [1−10] and 658 at 9° from [101], with a harmonic mean of 421.", "With under 0.02 states per eV and atom at the Fermi level the sums are unsure, since the k-meshes may miss or misjudge such small pockets of carriers."]}, "run_times": {"this_property": ["r²SCAN single point with band energies, 23 runs (20 atoms, 140 k-points): from 15 s (bands at 320 k-points) to 2.5 min (bands at 1,647 k-points) on 16 vCPUs, summing to 31 min.", "BoltzTraP2, band interpolation and Boltzmann transport, 4 runs (20 atoms, 3 bands): from 2 s (106 irreducible k-points) to 17 s (2,244 irreducible k-points) on 4 vCPUs (Intel Xeon), summing to 25 s.", "BoltzTraP2, band interpolation and Boltzmann transport, 2 runs (20 atoms, 3 bands): 99 s (6,671 irreducible k-points) and 9.5 min (14,824 irreducible k-points) on 32 vCPUs (AMD EPYC).", "Together these used 14 vCPU-hours."]}}